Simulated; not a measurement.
{"formula": "La3SnS2", "space_group": "Immm", "property": "electric field gradients and quadrupole couplings", "method": {"name": "r²SCAN+rVV10", "program": "dft", "known_error": "In our tests on 74 crystals, 83 quadrupole couplings of various elements lay typically 10% from the measured ones, and within 25% four times in five, though small ones can be far off."}, "notes": ["The gradients are for atoms at rest. Vzz is the tensor's principal value of largest size. A coupling is the size of eQVzz/h, for the isotope's tabulated quadrupole moment Q (Stone, IAEA, INDC(NDS)-0833, 2021). A site's number counts its element's sites in the structure's order.", "Spin–orbit coupling is left out, which can move the gradients at and beside Sn. In our tests it moved some heavy elements' by next to nothing, and Bi's in Bi₂Se₃ by over half."], "caution": "Some of these results are doubtful; see the notes after them.", "values": {"sites": {"La1": {"Vzz_1e21_V_per_m2": -8.91, "asymmetry": 0.22, "Vzz_axis": "along b (towards a neighbouring Sn)", "isotope": "139La", "quadrupole_coupling_size_MHz": 44.4, "highest_NQR_line_MHz": 9.46}, "La2": {"Vzz_1e21_V_per_m2": 7.79, "asymmetry": 0.4, "Vzz_axis": "along b (towards a neighbouring S)", "isotope": "139La", "quadrupole_coupling_size_MHz": 38.8, "highest_NQR_line_MHz": 8.17}, "Sn": {"Vzz_1e21_V_per_m2": 4.25, "asymmetry": 0.05}, "S": {"Vzz_1e21_V_per_m2": -0.83, "asymmetry": 0.46, "isotope": "33S", "quadrupole_coupling_size_MHz": 1.4, "highest_NQR_line_MHz": 0.725}}}, "structure": {"cell": {"a": 4.352, "b": 6.139, "c": 12.887}, "sites": [["La", "2a", 0, 0, 0], ["La", "4i", 0, 0, 0.3221], ["Sn", "2d", 0.5, 0, 0.5], ["S", "4j", 0.5, 0, 0.1635]], "relaxed_in": "r²SCAN+rVV10", "starting_structure": "a guess, made by putting other elements into a known structure and scaling its cell"}, "ground_state": {"method": "r²SCAN+rVV10", "program": "dft", "energy_above_hull_meV_per_atom": 46, "magnetic_order": "none"}, "notes_on_the_results": {"notes": ["At Sn and S, a coarser mesh of k-points may change the gradient by up to a quarter, or by 0.04 × 10²¹ V/m² where it is small."]}, "run_times": {"this_property": ["r²SCAN+rVV10 single point with electric field gradients, 2 runs (6 atoms): 10 s (1,125 k-points) and 24 s (2,560 k-points) on 16 vCPUs (AMD EPYC)."]}}